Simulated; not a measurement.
{"formula": "ZnFeSn2O6", "space_group": "P1", "property": "effective masses", "method": {"name": "r²SCAN+U without spin–orbit coupling or phonons, as the bare bands' conductivity masses, averaged over each edge's carriers at 300 K", "program": "The DFT code and BoltzTraP2 26.3.1"}, "notes": ["A carrier's mass is the harmonic mean over directions.", "The distance to the next band is the least at one k-point, among the states within 0.1 eV of the edge.", "The moments are held in their order, which a real crystal may have lost at 300 K. Another order, even of nearly the same energy, can halve or double a heavy mass.", "Values are capped at 50 mₑ. A heavier mass is only rough, and the interpolation's noise can make it far too light.", "These masses can depend strongly on the U, and with the same U two codes differed by a quarter in one of our tests. Real carriers in such a crystal may hop as small polarons, which are left out.", "The remaining notes are on the crystal's structure and ground state.", "In our tests on oxides, the gap in r²SCAN with a U missed measured ones by 0.5 eV on average, and was about as often too wide as too narrow.", "r²SCAN+U can choose the wrong magnetic order, or give one to a crystal that really has none.", "With a U, an order of the d orbitals can distort a crystal far more than it really does."], "caution": "Some of these results are doubtful; see the notes after them.", "structure": {"cell": {"a": 5.286, "b": 5.332, "c": 5.591, "alpha": 91.9, "beta": 116.69, "gamma": 119.45}, "sites": [["Zn", "1a", 0, 0, 0], ["Fe", "1a", 0.4547, 0.7175, 0.178], ["Sn", "1a", 0.0335, 0.5078, 0.5464], ["Sn", "1a", 0.4326, 0.2068, 0.645], ["O", "1a", 0.2329, 0.797, 0.3567], ["O", "1a", 0.2347, 0.9177, 0.8388], ["O", "1a", 0.527, 0.601, 0.8465], ["O", "1a", 0.5495, 0.4022, 0.3572], ["O", "1a", 0.9176, 0.3042, 0.8366], ["O", "1a", 0.9525, 0.1221, 0.3519]], "relaxed_in": "r²SCAN+U (U = 2.5 eV on Fe)", "starting_structure": "a calculated one, made by putting other elements into a structure from the Materials Project or the Crystallography Open Database and relaxing it with the learned potential PET-OMat"}, "values": {"electron_mass_mₑ": 0.26, "electron_masses_by_direction_mₑ": {"at 12° from [1−11]": 0.25, "across that direction": 0.26}, "electron_density_of_states_mass_mₑ": 0.25, "effective_density_of_conduction_states_at_300_K_per_cm3": 3.2e+18, "distance_to_the_next_conduction_band_of_its_spin_eV": 2.14, "hole_mass_mₑ": "over 50", "hole_masses_by_direction_mₑ": {"at 20° from b": 32, "at 20° from the normal to the bc plane": "over 50", "at 18° from c": "over 50"}, "hole_density_of_states_mass_mₑ": 29, "effective_density_of_valence_states_at_300_K_per_cm3": 3.9e+21, "distance_to_the_next_valence_band_of_its_spin_eV": 1.21}, "ground_state": {"method": "r²SCAN+U", "program": "dft", "energy_above_hull_meV_per_atom": 42, "magnetic_order": "antiferromagnetic", "kind_of_order_is_decided_in_this_method": false}, "notes_on_the_results": {"notes": ["Holes: 31.6 mₑ at 20° from b, 200 at 20° from the normal to the bc plane and 320 at 18° from c, with a harmonic mean of 75. Their density-of-states mass, with all bands and valleys, is 29.1 mₑ. At the edge's own wavevector, the next band of its spin lies 1.33 eV lower. Among the states within 0.1 eV of the edge, that vertical distance falls to about 1.21 eV.", "The gap of these bands, 0.67 eV, is well under HSE06's, 1.15, but HSE06 can overstate the gaps of such compounds, so either may be the nearer.", "The magnetic cell is twice as large as the crystal's primitive cell. That folds the bands, so the next band can be the same one, brought from another wavevector.", "The remaining notes are on the crystal's structure and ground state.", "The crystal's relaxation began in space group R3 with 10 atoms in the primitive cell, and didn't keep that symmetry.", "The lowest calculated mixture of competing phases rests on the fitted energy of Fe, with which that metal's compounds are usually off by 0.1 eV for each of its atoms, and seldom by over 0.3. Alloys and other metal-rich compounds of Fe are left out in r²SCAN+U, and one of them might lower the mixture.", "The magnetic order is undecided, since the lowest states are too close to rank with confidence.", "The gap depends on the order: in r²SCAN+U and on the same k-points, another state, with a net moment of 4.0 μB per formula unit, has a gap that is 0.08 eV narrower."], "on_the_method": {"known_error": "We have no test on magnets or on bands as narrow as its holes', whose masses depend strongly on the functional and the U, and whose real carriers often hop as small polarons."}}, "run_times": {"this_property": ["r²SCAN+U single point with band energies, 6 runs (20 atoms, 196 k-points, spin-polarised): from 34 s (bands at 1 k-point) to 1.8 min (bands at 320 k-points) on 16 vCPUs (AMD EPYC), summing to 6.6 min.", "BoltzTraP2, band interpolation and Boltzmann transport (20 atoms, 4 bands, 368 irreducible k-points): 8 s on 4 vCPUs (AMD EPYC).", "Together these used 1.8 vCPU-hours."]}}